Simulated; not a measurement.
{"formula": "C7H14O6", "space_group": "C2", "property": "band gap under pressure", "method": {"name": "r²SCAN+rVV10, from cells of slightly less and more volume with the shape and atoms relaxed, at 0 K", "program": "dft", "known_error": "In our tests of r²SCAN on nine mostly stiff crystals without moments, the gap's dE/d ln V was on average 1.0 eV from the measured one and its dE/dP 7 meV per GPa, though a soft crystal's error per GPa can be many times that."}, "notes": ["The remaining notes are on the crystal's structure and ground state.", "In a crystal of molecules, the gap in r²SCAN+rVV10 was typically 35 to 45% narrower than by G₀W₀ in our tests."], "caution": "Some of these results are doubtful; see the notes after them.", "structure": {"cell": {"a": 14.75, "b": 5.422, "c": 10.393, "beta": 100.26}, "sites": [["C", "4c", 0.0114, 0, 0.2055], ["C", "4c", 0.034, 0.794, 0.7284], ["C", "4c", 0.0626, 0.1642, 0.8697], ["C", "4c", 0.0966, 0.913, 0.6441], ["C", "4c", 0.1681, 0.0784, 0.7277], ["C", "4c", 0.2014, 0.5366, 0.1002], ["C", "4c", 0.2275, 0.2093, 0.641], ["H", "4c", 0.0301, 0.4734, 0.3247], ["H", "4c", 0.031, 0.3235, 0.9086], ["H", "4c", 0.0525, 0.9194, 0.1376], ["H", "4c", 0.055, 0.0341, 0.5725], ["H", "4c", 0.076, 0.6785, 0.802], ["H", "4c", 0.1034, 0.0624, 0.9513], ["H", "4c", 0.1027, 0.6967, 0.4962], ["H", "4c", 0.1299, 0.0639, 0.3165], ["H", "4c", 0.1422, 0.5234, 0.1504], ["H", "4c", 0.1842, 0.2511, 0.5464], ["H", "4c", 0.1874, 0.4363, 0.0081], ["H", "4c", 0.214, 0.73, 0.0806], ["H", "4c", 0.219, 0.5811, 0.3763], ["H", "4c", 0.2242, 0.5578, 0.6769], ["O", "4c", 0.0348, 0.6468, 0.3499], ["O", "4c", 0.0691, 0.1464, 0.3], ["O", "4c", 0.1213, 0.2636, 0.7873], ["O", "4c", 0.1431, 0.7385, 0.5793], ["O", "4c", 0.2194, 0.9246, 0.8229], ["O", "4c", 0.2299, 0.9261, 0.3017]], "relaxed_in": "r²SCAN+rVV10", "starting_structure": "a measured one from the Crystallography Open Database"}, "values": {"gap_slope_with_pressure_meV_per_GPa": null, "gap_slope_with_log_volume_eV": null, "least_direct_gap_slope_with_log_volume_eV": null, "hydrostatic_bulk_modulus_GPa": null}, "ground_state": {"method": "r²SCAN+rVV10", "program": "dft", "energy_above_hull_meV_per_atom": 217, "band_gap_eV": 5.37, "magnetic_order": "none"}, "notes_on_the_results": {"notes": ["Under pressure the structure rearranges, with atoms moving by up to 0.13 Å, so the numbers that follow may be far off, and don't count as results. With 2% less and more volume (steps of 0.02 in ln V), and the shape and atoms relaxed, the pressure changes by +0.37 and −0.28 GPa, which is a bulk modulus of 16.1 GPa. Each 1% of volume changes a by 0.13%, b by 0.13% and c by 0.70%, and the angles too. The r²SCAN+rVV10 gap changes by +37 meV when squeezed and by −39 meV when stretched, so dE/d ln V is −1.90 eV and dE/dP is 118.1 meV per GPa. The least direct gap changes by +39 meV when squeezed and by −42 meV when stretched, so its dE/d ln V is −2.02 eV and its dE/dP is 125.8 meV per GPa.", "The remaining notes are on the crystal's structure and ground state.", "Its volume ends 6% smaller than in the measured structure from which it began. The calculation leaves out thermal and zero-point expansion."]}, "run_times": {"this_property": ["r²SCAN+rVV10 relaxation in a fixed cell, 7 runs (54 atoms, 108 k-points): from 14 s (1 step) to 2.0 min (9 steps) on 16 vCPUs, summing to 7.7 min.", "r²SCAN+rVV10 single point with band energies, 3 runs (54 atoms, bands at 21 k-points): from 17 s to 20 s (both of those: 30 k-points) on 16 vCPUs (Intel Xeon), summing to 55 s.", "Together these used 2.3 vCPU-hours."]}}